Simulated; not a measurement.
{"reaction": "SnMe3(CH2tBu) → SnMe3 + CH2tBu", "what": "Loss of CH2tBu from trimethyl(neopentyl)tin as a radical, in the gas", "ligands": {"Me": "methyl", "CH2tBu": "neopentyl"}, "about": "Each species is calculated as one uncharged molecule in vacuum, in its lowest form found, whatever its form in a real solid, liquid or vapour. Molecules are chosen to fill series, and some have never been made.", "series": ["Loss of CH2tBu from MMe3(CH2tBu) as a radical, in the gas", "Loss of X from SnMe3X as a radical, in the gas"], "method": {"program": "The DFT code, in Gaussian basis sets, with all electrons and scalar relativity (X2C).", "structures": "Shapes, conformers and spins were searched with the learned potential OrbMol-v2. The lowest few of each spin were then relaxed in PBE0-D3(BJ), which also gave the harmonic vibrations. That used x2c-TZVPPall on C and H, and the energies' basis on other atoms.", "energies": "Single points on those structures, each with a search for lower electronic states, in x2c-TZVPPall (quadruple zeta from K on) with added diffuse functions, and with no counterpoise correction. Open shells are unrestricted, and so is a singlet where that lowers it. Each species has the spin that is lowest in ωB97M-V, which is the main method. ωB97M(2) is a double hybrid.", "CCSD(T)": "On restricted Hartree–Fock orbitals, in x2c-TZVPPall, plus MP2's change on going to x2c-QZVPPall with added diffuse functions. Hf to Hg instead have cc-pwCVTZ-PP and cc-pwCVQZ-PP, with core potentials. The valence is correlated, with any shells just under it, and the rest is frozen. It isn't extrapolated to a complete basis.", "thermal_terms": "An ideal gas at 1 bar, of rigid rotors with PBE0-D3(BJ)'s unscaled harmonic vibrations. The entropy of modes under about 100 cm⁻¹ is damped by Grimme's formula. Only one conformer counts, so entropies and free energies of floppy molecules are rough. All the methods share these terms, and the spin–orbit shift.", "charges_and_bond_orders": "Intrinsic charges and spin populations come from the DFT code's own form of intrinsic atomic orbitals, and bond orders are Wiberg–Mayer indices in similar orbitals.", "spin_orbit_coupling": "Its shift is that of self-consistent two-component PBE0, in a triple-zeta basis with spin–orbit core potentials on heavy atoms. A light degenerate radical has its first-order lowering instead, and a free F, Cl or Br atom has its hydride's shift plus that lowering (an atom's from the DFT code's built-in PBE atom)."}, "check_against_measurements": "On 36 measured main-group bond enthalpies (nearly all to H, halogens or alkyls, and none of them to Ga or In), ωB97M-V is off by a mean of 10 kJ/mol (3.1%), and passes the marks that were set beforehand. Its changes between like molecules are 18% off, and 40 of the 40 clear ones have the right sign. The other methods' mean errors are PBE0-D3(BJ) 4.7% on 39, r²SCAN-D4 5.4% on 39, ωB97M(2) 3.3%, CCSD(T) 3.3% on 38. Cases that the two ωB97M functionals were probably fitted to don't count for those.", "check_of_the_search": "Of 139 random reactions that were searched again, with 2.5 times the effort and other random starts, 0 of 263 species and 2 of 32 saddles came out over 4 kJ/mol lower. The largest fall in a barrier was 41 kJ/mol (13%). The reaction enthalpies moved by a mean of 0.1 kJ/mol (0.04%). That leaves out 1 whose repeat hadn't ended.", "products_less_reactants": {"enthalpy_at_298_K_kJ_per_mol": {"ωB97M-V": 283.7, "PBE0-D3(BJ)": 270.4, "r²SCAN-D4": 251.6, "ωB97M(2)": 288.7, "CCSD(T)": 287.1}, "agreement": "The 5 values agree on its sign. They span 37 kJ/mol, or 13% of ωB97M-V's.", "its_parts_kJ_per_mol": {"ωB97M-V electronic energy": 296.8, "spin–orbit shift": -0.2, "PBE0-D3(BJ) zero-point energy": -15.4, "heating to 298 K": 2.5}, "PBE0-D3(BJ)_entropy_at_298_K_J_per_mol_K": 194, "ωB97M-V_Gibbs_energy_at_1_bar_kJ_per_mol": {"298 K": 226, "500 K": 185, "700 K": 145}, "D3(BJ)_dispersion's_part_of_PBE0's_value_kJ_per_mol": 19.2}, "the_broken_bond_in_PBE0-D3(BJ)": {"ligand": "CH2tBu", "distances_Å": {"Sn–C": 2.166}, "bond_order": 0.86, "relaxed_force_constant_N_per_m": 198, "ligand's_intrinsic_charge_e": -0.26, "ligand's_Bader_charge_e": -0.38, "electronic_energy_to_part_the_unrelaxed_fragments_kJ_per_mol": 318, "their_relaxation_afterwards_kJ_per_mol": {"the rest": -1, "the ligand": -34}}, "ceilings_on_the_rate": {"method": "A rough ceiling, as no path was searched: the equilibrium constant, times the rate at which the two products would rejoin if every collision of hard spheres 5 Å across did so, and at most kT/h. A barrier to rejoining, a change of spin or the need to line up makes the real rate lower, perhaps by powers of ten. It's the forward rate alone, in the high-pressure limit, so a small molecule at a reactor's pressure can be far slower, and a surface far faster. The rates aren't checked against measurements, and an error of 10 kJ/mol changes one 8-fold at 300 °C. The methods share their entropies, whose error can be tenfold too, and isn't in the spread.", "200 °C": {"log10_of_the_rate_per_s": {"ωB97M-V": -11.3, "PBE0-D3(BJ)": -9.9, "r²SCAN-D4": -7.8, "ωB97M(2)": -11.9, "CCSD(T)": -11.7}, "spread_across_methods_in_powers_of_ten": 4.1, "in_ωB97M-V": {"set_by": "the products' parting", "ΔH_kJ_per_mol": 283, "log10_of_the_prefactor_of_exp(−ΔH/RT)_per_s": 19.9}}, "300 °C": {"log10_of_the_rate_per_s": {"ωB97M-V": -5.9, "PBE0-D3(BJ)": -4.6, "r²SCAN-D4": -2.9, "ωB97M(2)": -6.3, "CCSD(T)": -6.2}, "spread_across_methods_in_powers_of_ten": 3.4, "in_ωB97M-V": {"set_by": "the products' parting", "ΔH_kJ_per_mol": 282, "log10_of_the_prefactor_of_exp(−ΔH/RT)_per_s": 19.9}}, "400 °C": {"log10_of_the_rate_per_s": {"ωB97M-V": -2.0, "PBE0-D3(BJ)": -1.0, "r²SCAN-D4": 0.5, "ωB97M(2)": -2.4, "CCSD(T)": -2.3}, "spread_across_methods_in_powers_of_ten": 2.9, "in_ωB97M-V": {"set_by": "the products' parting", "ΔH_kJ_per_mol": 282, "log10_of_the_prefactor_of_exp(−ΔH/RT)_per_s": 19.8}}}, "species": [{"species": "SnMe3(CH2tBu)", "name": "trimethyl(neopentyl)tin", "formula": "C8H20Sn", "spin": "singlet", "starts_relaxed": {"by the learned potential": 32, "by DFT, until clearly higher": 3}, "in_PBE0-D3(BJ)": {"bonds_to_the_centre": [{"ligand": "Me", "count": 3, "distances_Å": {"Sn–C": 2.151}, "bond_order": 0.88, "relaxed_force_constant_N_per_m": 210, "ligand's_intrinsic_charge_e": -0.3}, {"ligand": "CH2tBu", "count": 1, "distances_Å": {"Sn–C": 2.166}, "bond_order": 0.86, "relaxed_force_constant_N_per_m": 198, "ligand's_intrinsic_charge_e": -0.26}], "angles_degrees": {"C–Sn–C": [107, 108, 109, 110, 115]}, "centre's_charge_e": {"intrinsic": 1.15, "Bader": 1.59}, "dipole_moment_D": 0.22, "highest_filled_level_eV": -7.22, "orbital_gap_eV": 6.86, "zero_point_energy_kJ_per_mol": 674.9, "entropy_at_298_K_J_per_mol_K": 519, "strongest_harmonic_infrared_bands_[cm⁻¹,km/mol]": [[530, 61], [778, 155], [3032, 89], [3114, 108], [3151, 54]], "atoms_Å": "Sn 0.000 0.000 0.000; C 0.706 -0.360 2.000; H 0.631 -1.420 2.242; H 1.747 -0.052 2.099; H 0.108 0.204 2.717; C 1.276 -1.057 -1.373; H 2.312 -0.734 -1.269; H 0.959 -0.892 -2.402; H 1.225 -2.125 -1.159; C -1.990 -0.794 -0.179; H -2.665 -0.283 0.507; H -2.362 -0.661 -1.196; H -1.997 -1.859 0.057; C 1.564 2.538 -2.147; C 1.129 2.907 -0.733; C 0.823 4.405 -0.687; C 2.262 2.606 0.244; C -0.135 2.133 -0.347; H 0.773 2.759 -2.868; H 2.452 3.105 -2.441; H 1.805 1.477 -2.228; H 0.004 4.655 -1.365; H 1.696 4.994 -0.980; H 0.531 4.713 0.320; H 3.140 3.218 0.025; H 2.571 1.558 0.184; H 1.959 2.808 1.274; H -0.539 2.535 0.588; H -0.910 2.288 -1.105"}}, {"species": "SnMe3", "name": "trimethyltin", "formula": "C3H9Sn", "spin": "doublet", "⟨S²⟩_in_ωB97M-V": 0.752, "starts_relaxed": {"by the learned potential": 16, "by DFT, until clearly higher": 1}, "in_PBE0-D3(BJ)": {"bonds_to_the_centre": [{"ligand": "Me", "count": 3, "distances_Å": {"Sn–C": 2.164}, "bond_order": 0.91, "relaxed_force_constant_N_per_m": 194, "ligand's_intrinsic_charge_e": -0.28}], "angles_degrees": {"C–Sn–C": [108]}, "centre's_charge_e": {"intrinsic": 0.84, "Bader": 1.14}, "centre's_intrinsic_spin_population": 0.81, "dipole_moment_D": 0.38, "highest_filled_level_eV": -5.3, "orbital_gap_eV": 2.93, "zero_point_energy_kJ_per_mol": 280.2, "entropy_at_298_K_J_per_mol_K": 373, "strongest_harmonic_infrared_bands_[cm⁻¹,km/mol]": [[513, 70], [776, 134], [3052, 39], [3145, 23], [3166, 16]], "atoms_Å": "Sn 0.000 0.000 0.000; C 1.465 -0.328 1.559; H 2.473 -0.183 1.174; H 1.284 0.391 2.361; H 1.377 -1.337 1.961; C -1.965 -0.223 0.880; H -2.063 0.494 1.698; H -2.096 -1.230 1.273; H -2.740 -0.026 0.140; C 0.196 2.050 -0.667; H -0.552 2.279 -1.426; H 0.046 2.709 0.191; H 1.188 2.225 -1.080"}}, {"species": "CH2tBu", "name": "neopentyl radical", "formula": "C5H11", "smiles": "[CH2]C(C)(C)C", "spin": "doublet", "⟨S²⟩_in_ωB97M-V": 0.753}], "run_times": ["search over shapes, conformers and spins, with the learned potential OrbMol-v2, 3 runs (13 to 29 atoms): 27 to 327 s each on 4 vCPUs (AMD EPYC).", "PBE0-D3(BJ) relaxations and vibrations, in the DFT code (29 atoms): 310 s on 16 vCPUs (AMD EPYC).", "single points in four functionals, with PBE0's charges and bond orders, in the DFT code (29 atoms): 149 s on 16 vCPUs (AMD EPYC).", "PBE0-D3(BJ) relaxations and vibrations, in the DFT code, 2 runs (13 to 16 atoms): 80 to 248 s each on 4 vCPUs (AMD EPYC).", "single points in four functionals, with PBE0's charges and bond orders, in the DFT code, 2 runs (13 to 16 atoms): 75 to 102 s each on 4 vCPUs (AMD EPYC).", "PBE0 single points without and with spin–orbit coupling, in the DFT code (29 atoms): 26 s on 8 vCPUs (AMD EPYC).", "CCSD(T) in a triple-zeta basis, and MP2 in a quadruple-zeta one, in the DFT code (29 atoms): 35 s on one H200.", "PBE0 single points without and with spin–orbit coupling, in the DFT code, 2 runs (13 to 16 atoms): 35 to 36 s each on 4 vCPUs (AMD EPYC).", "CCSD(T) in a triple-zeta basis, and MP2 in a quadruple-zeta one, in the DFT code, 2 runs (13 to 16 atoms): 175 to 183 s each on 16 vCPUs (AMD EPYC).", "PBE0-D3(BJ) single points of the two unrelaxed fragments, in the DFT code (13 atoms): 10 s on 8 vCPUs (AMD EPYC)."]}